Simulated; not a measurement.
{"property": "migration barrier of a dopant or an impurity", "host": "LiTaO3", "host_structure": "rhombohedral", "guest": "Sb", "defect": "interstitial Sb", "charge": 3, "unpaired_electrons": 0, "choice_of_charge": "A rough first look in r²SCAN tried the charges +5, +3, +1 and −1. This one was taken as the lowest of those over part of the gap. It needn't be the stable one at a given Fermi level.", "definition": "The highest point of the lowest path that was found on which the guest can travel without end in at least one direction, counted from the defect's lowest form (a form is a relaxed local minimum), at a fixed charge and spin. As for diffusion in equilibrium, the path needn't pass through that form, though a guest that starts there has to get out of it first. The guest may take a host atom's site while that atom stays beside it (within 3.3 Å for the lowest form, unless the path has a lower one, and about 4.7 Å on the way, or 0.3 Å more in the larger cell). It leaves out the energy to form the defect, and any trapping at others.", "method": "Plane-wave PAW DFT in our DFT code, on the host's r²SCAN lattice, with the supercell fixed and all atoms free. Forms were relaxed from many starts and joined by climbing-image elastic bands, in r²SCAN at 420 eV, in 80 sites with one mean-value k-point. The search then went on from its low forms and hops in 250 sites with the Γ point. In all it took 216 relaxations and 179 bands in r²SCAN. r²SCAN's barrier is from single points on the deciding structures, at 520 eV with one mean-value k-point. HSE06's adds to each of those the change from r²SCAN to HSE06 in the 80-site cell, where both relaxed the forms and the bands. HSE06 had no search of its own. The barrier has no spin polarisation. Single points at 420 eV, with the searches' k-points, then tested the lowest form and the highest saddle against r²SCAN's triplet and, if that lay under 2.5 eV above, against a start with opposite spins. Warnings about magnetism can come from those. A charged cell has a uniform background, and no correction, which would nearly cancel in a barrier. There is no zero-point, thermal, spin–orbit or added dispersion term.", "known_errors": "Against measured barriers of interstitials, r²SCAN missed 13 in covalent semiconductors, mostly silicon, by 0.11 eV on average (at worst 0.75 too low); 5 of H, Li and He in TiO₂, SnO₂ and In₂O₃ by 0.42 eV on average (at worst 1.15 too low); and 10 loosely measured ones, most in nitrides, by 0.43 eV on average (at worst 1.15 too low). HSE06 did about as well. None was of a halogen or in HfO₂, ZrO₂ or Al₂O₃, and a measured barrier can include trapping or be along a harder direction. The search can miss a lower form or path. A second one, with other random starts and twice the effort, moved 3 of 97 barriers by over 0.1 eV. VASP, on the same structures, came within 0.02 eV of 18 r²SCAN barriers of closed-shell defects in hosts with a gap, on average, and 0.11 at worst.", "migration_barrier_eV": {"r2SCAN": 4.33, "HSE06": 4.39}, "r2SCAN_barrier_is_for_travel": "within the (0 0 1) plane", "directions": {"about": "These are r²SCAN's as relaxed, and those by extent count from form A. Directions and planes are in the conventional cell, and stand for their equivalents, which together may span more dimensions than one path does. All but the lowest had a lighter search, and so are upper bounds.", "r2SCAN_barriers_by_extent_of_travel_eV": {"within the (0 0 1) plane": 4.33, "in all three dimensions": 4.51}, "if_it_never_rests_on_a_host_site": {"r2SCAN_barrier_eV": 3.32, "from_a_form_whose_r2SCAN_energy_is_eV": 1.59, "which_is": "Sb 0.8 Å from a site of Ta, with a displaced Ta atom 2.6 Å from it. Nearest to the guest are 3 O at 1.91 Å."}}, "path": {"about": "Structures and energies here are r²SCAN's as relaxed, before the final single points, and energies count from form A. A letter stands for all of a form's copies by symmetry, and a hop may be taken either way. Up to five of the lowest forms are listed, with those on the path. Other atoms than those named may lie well off their sites.", "forms": {"A": {"r2SCAN_energy_eV": 0.0, "is": "Sb on a site of Li, with a displaced Li atom 3.1 Å from it. Nearest to the guest are 6 O at 2.23 to 2.24 Å."}, "B": {"r2SCAN_energy_eV": 0.0, "is": "Sb on a site of Li, with a displaced Li atom 4.8 Å from it. Nearest to the guest are 6 O at 2.19 to 2.28 Å."}, "C": {"r2SCAN_energy_eV": 0.4, "is": "Sb between the sites, with a displaced Li atom 3.4 Å from it. Nearest to the guest are 6 O at 2.18 to 2.34 Å."}, "D": {"r2SCAN_energy_eV": 1.42, "is": "Sb on a site of Li, with a displaced Li atom 3.1 Å from it. Nearest to the guest are 6 O at 2.18 to 2.28 Å."}, "E": {"r2SCAN_energy_eV": 1.5, "is": "Sb 0.4 Å from a site of Ta, with a displaced Ta atom 2.7 Å from it. Nearest to the guest are 3 O at 1.91 Å."}, "F": {"r2SCAN_energy_eV": 1.59, "is": "Sb 0.8 Å from a site of Ta, with a displaced Ta atom 2.6 Å from it. Nearest to the guest are 3 O at 1.91 Å."}, "G": {"r2SCAN_energy_eV": 1.71, "is": "Sb between the sites. Nearest to the guest are 3 O at 2.06 Å, 1 Li at 2.27 Å and 3 O at 2.31 to 2.33 Å."}, "H": {"r2SCAN_energy_eV": 2.18, "is": "Sb 0.8 Å from a site of Li, with a displaced Li atom 2.4 Å from it. Nearest to the guest are 3 O at 1.98 Å and 1 Li at 2.39 Å."}}, "hops": [{"hop": 1, "between": ["A", "C"], "largest_moves": "Sb by 0.9 Å", "r2SCAN_energies_along_it_eV": [0.0, 0.09, 0.34, 0.43, 0.4]}, {"hop": 2, "between": ["G", "C"], "largest_moves": "Li by 2.9 Å and Sb by 0.5 Å", "r2SCAN_energies_along_it_eV": [1.71, 1.72, 1.6, 1.35, 1.11, 0.81, 0.5, 0.4]}, {"hop": 3, "between": ["C", "B"], "largest_moves": "Li by 4.8 Å, Sb by 3.2 Å and Li by 3.0 Å", "r2SCAN_energies_along_it_eV": [0.4, 0.98, 1.53, 2.85, 4.33, 2.59, 1.45, 1.26, 1.23, 0.68, 0.0], "is_the_highest": true}, {"hop": 4, "between": ["B", "H"], "largest_moves": "Li by 3.8 Å, Ta by 1.6 Å and Sb by 0.9 Å", "r2SCAN_energies_along_it_eV": [0.0, 0.34, 1.08, 1.18, 1.29, 1.53, 2.17, 3.06, 3.29, 2.52, 2.18]}], "a_sequence_of_hops_that_repeats": [1, 2, 2, 3, 4, 4, 3, 1], "at_the_highest_saddle": "Nearest to the guest are 4 O at 1.99 to 2.14 Å."}, "r2SCAN_as_relaxed_by_sites_in_the_supercell_eV": {"80": 4.43, "250": 4.33, "80, for the larger cell's form and saddle": 4.44}, "structures": {"about": "The cells are the host's r²SCAN ones. The atoms are those within 4.5 Å of the guest, in Å from it, as r²SCAN relaxed them. The saddle needn't lie beside the lowest form.", "space_group": "R3c (161)", "conventional_cell_ang": [[5.137, 0.0, 0.0], [-2.568, 4.449, 0.0], [0.0, 0.0, 13.802]], "supercell_ang": [[0.0, 0.0, -13.802], [0.0, 14.829, 4.601], [12.842, 7.414, -4.601]], "lowest_form": ["Sb 0.00 0.00 0.00", "O 1.50 -0.18 -1.64", "O -2.17 0.04 0.51", "O 1.05 1.90 0.55", "O -0.93 -1.20 -1.64", "O 1.13 -1.86 0.55", "O -0.65 1.41 -1.61", "Li -2.62 1.53 -0.80", "Ta -0.01 0.01 -3.17", "O -1.62 -2.68 0.52", "O -1.58 2.74 0.52", "O 3.18 -0.03 0.52", "Ta -2.72 -1.52 -0.80", "O -0.62 -1.50 2.78", "Ta 2.69 -1.58 -0.81", "O 1.64 0.23 2.78", "Ta 0.04 3.14 -0.79", "O -0.98 1.33 2.81", "Ta -0.03 -3.07 1.55", "Ta 2.70 1.52 1.55", "Ta -2.63 1.59 1.73", "Li 2.56 -1.51 2.20", "Li -2.59 -1.46 2.20", "Li 0.07 2.99 2.21", "Ta 0.03 -0.02 3.80", "Li -0.01 -2.96 -2.40", "Li 2.57 1.49 -2.40", "O -3.52 -0.07 -1.80", "O 1.94 -3.00 -1.81", "O 1.63 3.19 -1.80", "Li -2.65 1.49 -2.88", "O 0.99 1.34 -4.03", "O 0.64 -1.51 -4.04", "O -1.64 0.23 -4.07"], "highest_saddle": ["Sb 0.00 0.00 0.00", "O 1.66 0.44 -1.00", "O -0.63 -1.31 -1.40", "O 0.41 1.26 1.63", "O -0.40 1.92 -0.86", "Li 1.29 -1.16 2.02", "O -2.11 -1.08 1.28", "Li -1.68 0.53 -2.06", "Ta 1.30 2.45 0.14", "Ta -1.54 0.53 2.39", "O 0.09 -2.65 1.22", "Ta 1.18 -1.05 -2.58", "Ta -1.60 -2.64 -0.05", "O 2.03 -2.25 -1.17", "O -2.42 1.78 1.25", "O 3.04 -0.97 1.24", "O 0.15 0.32 -3.44", "O -0.40 -0.77 3.43", "O -3.35 0.43 -1.07", "O 2.87 1.96 1.14", "Li -1.52 3.47 0.61", "O 0.42 3.76 1.11", "Li 1.07 1.96 3.31", "O -3.15 -2.31 -1.06", "Li -1.43 -2.45 2.91", "Li 3.67 0.56 -1.68", "O 2.16 0.29 3.51", "Li -4.00 -0.97 0.61", "O -2.41 -0.73 -3.41", "O -0.81 -4.03 -1.06", "O 2.17 3.48 -1.13", "O -0.89 1.92 3.69", "O 0.49 -2.52 -3.49", "O -2.03 1.94 -3.35", "Ta 3.64 -2.42 -0.15", "Ta 3.74 0.53 2.21", "Ta -4.00 1.96 -0.12", "Li 1.11 -3.96 -1.74", "O -2.92 3.26 -1.05"]}, "warnings_in_any_run_including_those_set_aside": {"cutoff_below_recommended": "The cutoff of 420 eV is below the recommended 500 eV.", "changed_orbitals": "An atom's p, d or f electrons moved to other orbitals or atoms between two SCF runs.", "barrier_in_doubt": "The path is highest at an end point, so it has no barrier, to the accuracy of force_tolerance.", "neb_end_point": "The last end point has a residual force of 1.32 eV/Å, so the barrier from this end point is underestimated.", "neb_electronic_states": "The barrier may be based on energies from two different electronic states.", "lost_moment": "An atom or the cell lost its initial magnetic moment."}, "run_times": ["a first look at one charge, with several r²SCAN relaxations side by side, in our DFT code (81 atoms): 184 s on 16 vCPUs (AMD EPYC).", "a stretch of the search, which is many r²SCAN relaxations and elastic bands, in our DFT code, 6 runs (81 to 251 atoms): 1,294 to 7,446 s each on 16 vCPUs (AMD EPYC).", "r²SCAN single point, in our DFT code, 2 runs (81 atoms): 12 to 16 s each on 16 vCPUs (AMD EPYC).", "r²SCAN single point, at the higher cutoff and on the finer mesh, in our DFT code, 4 runs (251 atoms): 51 to 72 s each on 16 vCPUs (AMD EPYC).", "relaxations in r²SCAN and then in HSE06, in our DFT code (81 atoms): 68 s on 16 vCPUs (AMD EPYC).", "elastic bands in r²SCAN and then in HSE06, with their ends' relaxations, in our DFT code, 3 runs (81 atoms): 523 to 695 s each on 16 vCPUs (AMD EPYC).", "HSE06 single point, in our DFT code (81 atoms): 35 s on 16 vCPUs (AMD EPYC).", "r²SCAN single points that test a closed shell against spin-polarised states, in our DFT code (251 atoms): 170 s on 16 vCPUs (AMD EPYC).", "r²SCAN and HSE06 single points that test a closed shell against spin-polarised states, in our DFT code, 2 runs (81 atoms): 151 to 238 s each on 16 vCPUs (Intel Xeon)."]}